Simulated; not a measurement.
{"reaction": "InMe2(NHtBu) → InMe2 + NHtBu", "what": "Loss of NHtBu from (tert-butylamido)dimethylindium as a radical, in the gas", "ligands": {"Me": "methyl", "NHtBu": "tert-butylamido"}, "about": "Each species is calculated as one uncharged molecule in vacuum, in its lowest form found, whatever its form in a real solid, liquid or vapour. Molecules are chosen to fill series, and some have never been made.", "series": ["Loss of NHtBu from MMe2(NHtBu) as a radical, in the gas", "Loss of X from InMe2X as a radical, in the gas", "Loss of NHtBu from In(NHtBu)Z2 as a radical, in the gas"], "method": {"program": "The DFT code, in Gaussian basis sets, with all electrons and scalar relativity (X2C).", "structures": "Shapes, conformers and spins were searched with the learned potential OrbMol-v2. The lowest few of each spin were then relaxed in PBE0-D3(BJ), which also gave the harmonic vibrations. That used x2c-TZVPPall on C and H, and the energies' basis on other atoms.", "energies": "Single points on those structures, each with a search for lower electronic states, in x2c-TZVPPall (quadruple zeta from K on) with added diffuse functions, and with no counterpoise correction. Open shells are unrestricted, and so is a singlet where that lowers it. Each species has the spin that is lowest in ωB97M-V, which is the main method. ωB97M(2) is a double hybrid.", "CCSD(T)": "On restricted Hartree–Fock orbitals, in x2c-TZVPPall, plus MP2's change on going to x2c-QZVPPall with added diffuse functions. Hf to Hg instead have cc-pwCVTZ-PP and cc-pwCVQZ-PP, with core potentials. The valence is correlated, with any shells just under it, and the rest is frozen. It isn't extrapolated to a complete basis.", "thermal_terms": "An ideal gas at 1 bar, of rigid rotors with PBE0-D3(BJ)'s unscaled harmonic vibrations. The entropy of modes under about 100 cm⁻¹ is damped by Grimme's formula. Only one conformer counts, so entropies and free energies of floppy molecules are rough. All the methods share these terms, and the spin–orbit shift.", "charges_and_bond_orders": "Intrinsic charges and spin populations come from the DFT code's own form of intrinsic atomic orbitals, and bond orders are Wiberg–Mayer indices in similar orbitals.", "spin_orbit_coupling": "Its shift is that of self-consistent two-component PBE0, in a triple-zeta basis with spin–orbit core potentials on heavy atoms. A light degenerate radical has its first-order lowering instead, and a free F, Cl or Br atom has its hydride's shift plus that lowering (an atom's from the DFT code's built-in PBE atom)."}, "check_against_measurements": "This reaction counts as unchecked, as the check had too few cases like it. On 36 measured main-group bond enthalpies (nearly all to H, halogens or alkyls, and none of them to Ga or In), ωB97M-V is off by a mean of 10 kJ/mol (3.1%), and passes the marks that were set beforehand.", "check_of_the_search": "Of 139 random reactions that were searched again, with 2.5 times the effort and other random starts, 0 of 263 species and 2 of 32 saddles came out over 4 kJ/mol lower. The largest fall in a barrier was 41 kJ/mol (13%). The reaction enthalpies moved by a mean of 0.1 kJ/mol (0.04%). That leaves out 1 whose repeat hadn't ended.", "products_less_reactants": {"enthalpy_at_298_K_kJ_per_mol": {"ωB97M-V": 297.1, "PBE0-D3(BJ)": 280.1, "r²SCAN-D4": 270.1, "ωB97M(2)": 303.7, "CCSD(T)": 301.6}, "agreement": "The 5 values agree on its sign. They span 34 kJ/mol, or 11% of ωB97M-V's.", "its_parts_kJ_per_mol": {"ωB97M-V electronic energy": 309.8, "spin–orbit shift": -0.2, "PBE0-D3(BJ) zero-point energy": -13.9, "heating to 298 K": 1.5}, "PBE0-D3(BJ)_entropy_at_298_K_J_per_mol_K": 193, "ωB97M-V_Gibbs_energy_at_1_bar_kJ_per_mol": {"298 K": 240, "500 K": 199, "700 K": 158}, "D3(BJ)_dispersion's_part_of_PBE0's_value_kJ_per_mol": 12.6}, "the_broken_bond_in_PBE0-D3(BJ)": {"ligand": "NHtBu", "distances_Å": {"In–N": 2.03}, "bond_order": 0.97, "relaxed_force_constant_N_per_m": 273, "ligand's_intrinsic_charge_e": -0.34, "ligand's_Bader_charge_e": -0.56, "electronic_energy_to_part_the_unrelaxed_fragments_kJ_per_mol": 300, "their_relaxation_afterwards_kJ_per_mol": {"the rest": -5, "the ligand": -4}}, "ceilings_on_the_rate": {"method": "A rough ceiling, as no path was searched: the equilibrium constant, times the rate at which the two products would rejoin if every collision of hard spheres 5 Å across did so, and at most kT/h. A barrier to rejoining, a change of spin or the need to line up makes the real rate lower, perhaps by powers of ten. It's the forward rate alone, in the high-pressure limit, so a small molecule at a reactor's pressure can be far slower, and a surface far faster. The rates aren't checked against measurements, and an error of 10 kJ/mol changes one 8-fold at 300 °C. The methods share their entropies, whose error can be tenfold too, and isn't in the spread.", "200 °C": {"log10_of_the_rate_per_s": {"ωB97M-V": -12.8, "PBE0-D3(BJ)": -10.9, "r²SCAN-D4": -9.8, "ωB97M(2)": -13.5, "CCSD(T)": -13.3}, "spread_across_methods_in_powers_of_ten": 3.7, "in_ωB97M-V": {"set_by": "the products' parting", "ΔH_kJ_per_mol": 296, "log10_of_the_prefactor_of_exp(−ΔH/RT)_per_s": 19.9}}, "300 °C": {"log10_of_the_rate_per_s": {"ωB97M-V": -7.0, "PBE0-D3(BJ)": -5.5, "r²SCAN-D4": -4.6, "ωB97M(2)": -7.6, "CCSD(T)": -7.4}, "spread_across_methods_in_powers_of_ten": 3.1, "in_ωB97M-V": {"set_by": "the products' parting", "ΔH_kJ_per_mol": 295, "log10_of_the_prefactor_of_exp(−ΔH/RT)_per_s": 19.8}}, "400 °C": {"log10_of_the_rate_per_s": {"ωB97M-V": -3.0, "PBE0-D3(BJ)": -1.7, "r²SCAN-D4": -0.9, "ωB97M(2)": -3.5, "CCSD(T)": -3.3}, "spread_across_methods_in_powers_of_ten": 2.6, "in_ωB97M-V": {"set_by": "the products' parting", "ΔH_kJ_per_mol": 294, "log10_of_the_prefactor_of_exp(−ΔH/RT)_per_s": 19.8}}}, "species": [{"species": "InMe2(NHtBu)", "name": "(tert-butylamido)dimethylindium", "formula": "C6H16InN", "spin": "singlet", "starts_relaxed": {"by the learned potential": 32, "by DFT, until clearly higher": 3}, "in_PBE0-D3(BJ)": {"bonds_to_the_centre": [{"ligand": "Me", "count": 2, "distances_Å": {"In–C": 2.154}, "bond_order": 0.86, "relaxed_force_constant_N_per_m": 192, "ligand's_intrinsic_charge_e": -0.32}, {"ligand": "NHtBu", "count": 1, "distances_Å": {"In–N": 2.03}, "bond_order": 0.97, "relaxed_force_constant_N_per_m": 273, "ligand's_intrinsic_charge_e": -0.34}], "angles_degrees": {"C–In–C": [129], "C–In–N": [110, 121]}, "centre's_charge_e": {"intrinsic": 0.97, "Bader": 1.33}, "dipole_moment_D": 0.34, "highest_filled_level_eV": -6.07, "orbital_gap_eV": 5.54, "zero_point_energy_kJ_per_mol": 547.1, "entropy_at_298_K_J_per_mol_K": 479, "strongest_harmonic_infrared_bands_[cm⁻¹,km/mol]": [[489, 61], [742, 71], [1264, 142], [3035, 75], [3125, 126]], "atoms_Å": "In 0.000 0.000 0.000; C -0.901 -1.525 1.226; H -1.964 -1.322 1.365; H -0.805 -2.502 0.751; H -0.420 -1.561 2.203; C -0.488 0.580 -2.012; H -1.362 0.037 -2.370; H -0.690 1.650 -2.055; H 0.352 0.368 -2.674; C 3.857 1.427 0.684; C 2.432 1.986 0.709; C 2.103 2.576 -0.654; C 2.345 3.089 1.766; N 1.486 0.931 1.023; H 3.942 0.648 -0.076; H 4.592 2.207 0.468; H 4.109 0.984 1.651; H 2.802 3.375 -0.907; H 2.166 1.814 -1.435; H 1.094 2.993 -0.662; H 1.339 3.511 1.788; H 2.563 2.685 2.758; H 3.058 3.893 1.566; H 1.654 0.564 1.950"}}, {"species": "InMe2", "name": "dimethylindium", "formula": "C2H6In", "spin": "doublet", "⟨S²⟩_in_ωB97M-V": 0.754, "starts_relaxed": {"by the learned potential": 16, "by DFT, until clearly higher": 1}, "in_PBE0-D3(BJ)": {"bonds_to_the_centre": [{"ligand": "Me", "count": 2, "distances_Å": {"In–C": 2.196}, "bond_order": 0.87, "relaxed_force_constant_N_per_m": 154, "ligand's_intrinsic_charge_e": -0.31}], "angles_degrees": {"C–In–C": [118]}, "centre's_charge_e": {"intrinsic": 0.63, "Bader": 0.77}, "centre's_intrinsic_spin_population": 0.71, "dipole_moment_D": 0.25, "highest_filled_level_eV": -4.88, "orbital_gap_eV": 2.68, "zero_point_energy_kJ_per_mol": 181.3, "entropy_at_298_K_J_per_mol_K": 340, "strongest_harmonic_infrared_bands_[cm⁻¹,km/mol]": [[467, 48], [718, 47], [3043, 39], [3134, 24], [3164, 14]], "atoms_Å": "In 0.000 0.000 0.000; C 1.225 0.946 -1.559; H 1.843 1.720 -1.097; H 1.878 0.186 -1.992; H 0.613 1.384 -2.345; C 0.968 -0.555 1.892; H 0.259 -0.539 2.718; H 1.372 -1.564 1.794; H 1.788 0.138 2.093"}}, {"species": "NHtBu", "name": "tert-butylaminyl radical", "formula": "C4H10N", "smiles": "CC(C)(C)[NH]", "spin": "doublet", "⟨S²⟩_in_ωB97M-V": 0.754}], "run_times": ["search over shapes, conformers and spins, with the learned potential OrbMol-v2, 3 runs (9 to 24 atoms): 23 to 172 s each on 4 vCPUs (AMD EPYC).", "PBE0-D3(BJ) relaxations and vibrations, in the DFT code (24 atoms): 394 s on 8 vCPUs (AMD EPYC).", "single points in four functionals, with PBE0's charges and bond orders, in the DFT code (24 atoms): 174 s on 8 vCPUs (AMD EPYC).", "PBE0-D3(BJ) relaxations and vibrations, in the DFT code, 2 runs (9 to 15 atoms): 48 to 76 s each on 4 vCPUs (AMD EPYC).", "single points in four functionals, with PBE0's charges and bond orders, in the DFT code, 2 runs (9 to 15 atoms): 65 to 70 s each on 4 vCPUs (AMD EPYC).", "PBE0 single points without and with spin–orbit coupling, in the DFT code (24 atoms): 22 s on 8 vCPUs (AMD EPYC).", "CCSD(T) in a triple-zeta basis, and MP2 in a quadruple-zeta one, in the DFT code (24 atoms): 511 s on 32 vCPUs (Intel Xeon).", "PBE0 single points without and with spin–orbit coupling, in the DFT code, 2 runs (9 to 15 atoms): 22 to 109 s each on 4 vCPUs (AMD EPYC).", "CCSD(T) in a triple-zeta basis, and MP2 in a quadruple-zeta one, in the DFT code (9 atoms): 49 s on 8 vCPUs (AMD EPYC).", "CCSD(T) in a triple-zeta basis, and MP2 in a quadruple-zeta one, in the DFT code (15 atoms): 133 s on 16 vCPUs (AMD EPYC).", "PBE0-D3(BJ) single points of the two unrelaxed fragments, in the DFT code (9 atoms): 14 s on 8 vCPUs (AMD EPYC)."]}